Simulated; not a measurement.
{"formula": "C4H6CaN6O8P2", "space_group": "P2_1/c", "property": "electric field gradients and quadrupole couplings", "method": {"name": "r²SCAN+rVV10", "program": "dft", "known_error": "In our tests on 74 crystals, 83 quadrupole couplings of various elements lay typically 10% from the measured ones, and within 25% four times in five, though small ones can be far off."}, "notes": ["The gradients are for atoms at rest. Vzz is the tensor's principal value of largest size. A coupling is the size of eQVzz/h, for the isotope's tabulated quadrupole moment Q (Stone, IAEA, INDC(NDS)-0833, 2021). A site's number counts its element's sites in the structure's order.", "Our tests had no ²H, and no ¹⁴N in a molecule. Where water or a CH₃, NH₃ or NH₄ group turns, a measured coupling is an average, and can be far smaller.", "The remaining notes are on the crystal's structure and ground state.", "The gap in r²SCAN+rVV10 is typically 20 to 30% too narrow, by our tests."], "caution": "Some of these results are doubtful; see the notes after them.", "values": {"sites": {"Ca": {"Vzz_1e21_V_per_m2": -1.99, "asymmetry": 0.94, "isotope": "43Ca", "quadrupole_coupling_size_MHz": 1.96, "highest_NQR_line_MHz": 0.38}, "C1": {"Vzz_1e21_V_per_m2": 2.64, "asymmetry": 0.39}, "C2": {"Vzz_1e21_V_per_m2": 2.53, "asymmetry": 0.54}, "P": {"Vzz_1e21_V_per_m2": -5.58, "asymmetry": 0.75}, "O1": {"Vzz_1e21_V_per_m2": 7.73, "asymmetry": 0.26, "isotope": "17O", "quadrupole_coupling_size_MHz": 4.79, "highest_NQR_line_MHz": 1.42}, "O2": {"Vzz_1e21_V_per_m2": 7.68, "asymmetry": 0.32, "isotope": "17O", "quadrupole_coupling_size_MHz": 4.75, "highest_NQR_line_MHz": 1.4}, "O3": {"Vzz_1e21_V_per_m2": -13.1, "asymmetry": 0.7, "isotope": "17O", "quadrupole_coupling_size_MHz": 8.1, "highest_NQR_line_MHz": 2.25}, "O4": {"Vzz_1e21_V_per_m2": -12.4, "asymmetry": 0.7, "isotope": "17O", "quadrupole_coupling_size_MHz": 7.68, "highest_NQR_line_MHz": 2.14}, "N1": {"Vzz_1e21_V_per_m2": -7.03, "asymmetry": 0.4, "Vzz_axis": "at 85° to the line to its nearest atom, an H", "isotope": "14N", "quadrupole_coupling_size_MHz": 3.47, "highest_NQR_line_MHz": 2.95}, "N2": {"Vzz_1e21_V_per_m2": -7.55, "asymmetry": 0.36, "Vzz_axis": "at 86° to the line to its nearest atom, an H", "isotope": "14N", "quadrupole_coupling_size_MHz": 3.73, "highest_NQR_line_MHz": 3.14}, "N3": {"Vzz_1e21_V_per_m2": -7.07, "asymmetry": 0.52, "Vzz_axis": "at 84° to the line to its nearest atom, an H", "isotope": "14N", "quadrupole_coupling_size_MHz": 3.49, "highest_NQR_line_MHz": 3.07}, "H1": {"Vzz_1e21_V_per_m2": 2.86, "asymmetry": 0.2, "isotope": "2H", "quadrupole_coupling_size_MHz": 0.197, "highest_NQR_line_MHz": 0.158}, "H2": {"Vzz_1e21_V_per_m2": 3.14, "asymmetry": 0.18, "isotope": "2H", "quadrupole_coupling_size_MHz": 0.217, "highest_NQR_line_MHz": 0.173}, "H3": {"Vzz_1e21_V_per_m2": 2.63, "asymmetry": 0.23, "isotope": "2H", "quadrupole_coupling_size_MHz": 0.182, "highest_NQR_line_MHz": 0.147}}}, "structure": {"cell": {"a": 9.984, "b": 5.206, "c": 13.779, "beta": 122.67}, "sites": [["Ca", "2a", 0, 0, 0], ["C", "4e", 0.2406, 0.1253, 0.9175], ["C", "4e", 0.4093, 0.2072, 0.3502], ["P", "4e", 0.165, -0.0168, 0.706], ["O", "4e", 0.0338, 0.1635, 0.626], ["O", "4e", 0.1665, 0.7782, 0.1639], ["O", "4e", 0.2196, 0.1298, -0.002], ["O", "4e", 0.476, 0.5681, 0.1237], ["N", "4e", 0.1678, 0.5435, 0.3292], ["N", "4e", 0.3441, 0.1249, 0.761], ["N", "4e", 0.3439, 0.2016, 0.4168], ["H", "4e", 0.0948, 0.6733, 0.3353], ["H", "4e", 0.4002, 0.1027, 0.7176], ["H", "4e", 0.3951, 0.0831, 0.4882]], "relaxed_in": "r²SCAN+rVV10", "starting_structure": "a calculated one from the Materials Cloud three-dimensional crystals database, as copied in the data set Massive Atomic Diversity"}, "ground_state": {"method": "r²SCAN+rVV10", "program": "dft", "energy_above_hull_meV_per_atom": 66, "magnetic_order": "none"}, "notes_on_the_results": {"notes": ["By Löwdin's projections, N1's p orbital along the axis of Vzz holds 1.65 electrons, and the two across it 1.32 each on average; N2's p orbital along the axis of Vzz holds 1.66 electrons, and the two across it 1.31 each on average; N3's p orbital along the axis of Vzz holds 1.60 electrons, and the two across it 1.25 each on average. These counts move charge from anions to cations, so they compare only between sites with like neighbours, and to about 0.03 electron. In our tests such counts followed large changes of a gradient, but not always those of about 10%.", "Where the asymmetry is near 1, Vzz's sign and axis say little."]}, "run_times": {"this_property": ["r²SCAN+rVV10 single point with electric field gradients (54 atoms, 72 k-points): 22 s on 16 vCPUs (AMD EPYC).", "r²SCAN+rVV10 single point (54 atoms, 72 k-points): 40 s on 16 vCPUs (AMD EPYC).", "Together these used 17 vCPU-minutes."]}}